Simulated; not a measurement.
{"formula": "CaYCuSe3", "space_group": "Cmcm", "property": "Seebeck coefficient against doping and temperature", "of": {"carriers": "holes"}, "method": {"name": "Boltzmann equation at a constant relaxation time, on HSE06's bands with spin–orbit coupling, as our own script fitted them to its levels and r²SCAN's", "program": "The DFT code and BoltzTraP2 26.3.1", "known_error": "In our only tests with gaps over 1 eV in r²SCAN, on three oxides and TiCoSb, whose gaps reach 2.2 eV, it fell short of all 14 measured coefficients, typically by a third. Our checks add no k-points between the lines that a note describes, so a value can occasionally be off by several times what they show, above all where many bands cross near an edge, as in a supercell."}, "notes": ["Each mass is that of one parabolic band with as many holes and the same conductivity or Seebeck coefficient.", "The values without an axis are for grains of all orientations side by side.", "While one sign of carrier conducts, the coefficient depends on how the relaxation time changes with energy, and not on its length. The second set of values has scattering in proportion to the density of states, which in doped crystals missed measurements by more, nearly always falling short, and sometimes had the wrong sign.", "Doping only moves the Fermi level in the static crystal's bands, which is crude at 10²¹ per cm³. Phonon drag and polarons are left out, and whether the crystal can be so doped or so heated isn't calculated.", "The remaining notes are on the crystal's structure and ground state.", "r²SCAN puts Cu's and Ag's filled d levels too high, so such a compound's gap is typically 0.6 to 1.1 eV too narrow, and can close."], "values": {"net_doping_per_cm3": [1e+18, 1e+19, 1e+20, 1e+21], "seebeck_coefficient_microvolt_per_K": {"300 K": [446, 254, 110, 39], "600 K": [568, 373, 198, 76], "900 K": [644, 446, 259, 110]}, "seebeck_coefficient_with_scattering_by_density_of_states_microvolt_per_K": {"300 K": [382, 190, 46, 7], "600 K": [482, 286, 113, 22], "900 K": [549, 352, 167, 40]}, "seebeck_coefficient_by_axis_microvolt_per_K": {"a": {"300 K": [449, 259, 128, 51], "600 K": [596, 401, 228, 97], "900 K": [678, 481, 292, 132]}, "b": {"300 K": [464, 273, 128, 35], "600 K": [589, 393, 212, 79], "900 K": [659, 461, 271, 118]}, "c": {"300 K": [440, 248, 97, 29], "600 K": [550, 354, 177, 56], "900 K": [618, 421, 233, 85]}}, "conductivity_over_relaxation_time_1e18_per_ohm_m_s": {"300 K": [0.044, 0.42, 3.5, 26], "600 K": [0.035, 0.35, 3.2, 24], "900 K": [0.03, 0.3, 2.8, 22]}, "conductivity_over_relaxation_time_by_axis_1e18_per_ohm_m_s": {"a": {"300 K": [0.031, 0.3, 2.6, 29], "600 K": [0.028, 0.28, 2.7, 29], "900 K": [0.028, 0.27, 2.7, 27]}, "b": {"300 K": [0.018, 0.18, 1.7, 14], "600 K": [0.017, 0.17, 1.7, 14], "900 K": [0.016, 0.16, 1.6, 13]}, "c": {"300 K": [0.082, 0.79, 6.1, 33], "600 K": [0.06, 0.59, 5.1, 30], "900 K": [0.046, 0.46, 4.2, 27]}}, "undoped_seebeck_coefficient_microvolt_per_K": {"900 K": -203}, "undoped_seebeck_coefficient_with_scattering_by_density_of_states_microvolt_per_K": {"900 K": -418}, "undoped_seebeck_coefficient_by_axis_microvolt_per_K": {"a": {"900 K": -569}, "b": {"900 K": -262}, "c": {"900 K": 417}}, "undoped_conductivity_over_relaxation_time_1e18_per_ohm_m_s": {"900 K": 8.7e-05}, "undoped_conductivity_over_relaxation_time_by_axis_1e18_per_ohm_m_s": {"a": {"900 K": 0.00013}, "b": {"900 K": 5e-05}, "c": {"900 K": 8.1e-05}}, "undoped_carriers_of_each_sign_per_cm3": {"900 K": 1200000000000000.0}, "fermi_level_below_the_valence_band_top_eV": {"300 K": [-0.07, -0.01, 0.09, 0.31], "600 K": [-0.21, -0.08, 0.05, 0.29], "900 K": [-0.37, -0.19, 0.0, 0.27]}, "conductivity_mass_in_electron_masses": {"300 K": [0.65, 0.67, 0.81, 1.1], "600 K": [0.81, 0.82, 0.89, 1.2], "900 K": [0.94, 0.95, 0.99, 1.3]}, "seebeck_mass_in_electron_masses": {"300 K": [0.69, 0.7, 0.86, 1.3], "600 K": [0.89, 0.91, 1.0, 1.3], "900 K": [1.1, 1.1, 1.1, 1.4]}, "highest_power_factor_over_relaxation_time_1e10_W_per_m_K2_s": {"300 K": 5.1, "600 K": 16, "900 K": 28}, "doping_at_that_power_factor_per_cm3": {"300 K": 3e+20, "600 K": 4e+20, "900 K": 7e+20}, "seebeck_coefficient_at_that_power_factor_microvolt_per_K": {"300 K": 70, "600 K": 113, "900 K": 133}, "with_a_coefficient_of_at_least_100_microvolt_per_K": {"highest_power_factor_over_relaxation_time_1e10_W_per_m_K2_s": {"300 K": 4.3}, "doping_at_that_power_factor_per_cm3": {"300 K": 1e+20}, "seebeck_coefficient_at_that_power_factor_microvolt_per_K": {"300 K": 101}}, "gap_of_these_bands_eV": 1.77}, "structure": {"cell": {"a": 3.994, "b": 13.166, "c": 10.63}, "sites": [["Ca", "4c", 0, 0.2432, 0.25], ["Y", "4a", 0, 0, 0], ["Cu", "4c", 0, 0.5245, 0.25], ["Se", "4c", 0, 0.9126, 0.25], ["Se", "8f", 0, 0.3579, 0.5735]], "relaxed_in": "r²SCAN", "starting_structure": "a calculated one, made by putting other elements into a structure from the Materials Project or the Crystallography Open Database and relaxing it with the learned potential PET-OMat"}, "ground_state": {"method": "r²SCAN", "program": "dft", "energy_above_hull_meV_per_atom": 0, "magnetic_order": "none"}, "notes_on_the_results": {"notes": ["The bands are r²SCAN's, corrected by a fit to HSE06's own levels at 36 k-points. Near the edges the fit misses a point that is left out of it by about 4 meV, on average.", "The bands have a gap of 1.77 eV, against a gap of 1.26 eV in r²SCAN with spin–orbit coupling.", "Within 0.3 eV of their top, the valence bands have maxima at Γ (one valley) and at Γ (one valley, 0.12 eV lower).", "The sums count the calculated bands' states within 1.2 eV of the band edges, with BoltzTraP2's limit on the Fermi function's argument (fd._FD_XMAX) set to 60. For the second set, our script finds the mean squared velocity at each energy in bins of 0.005 meV, on up to eight randomly shifted k-meshes.", "BoltzTraP2 interpolated the bands from 262 k-points that symmetry leaves distinct, and misses further points near the edges by about 1 meV. The crystal's lattice planes lie up to 10.6 Å apart, so each k-point near a band edge was put on a line of 12 across the zone, at right angles to those planes. As a check, the sums were repeated with lines of half as many, and with a Fourier series that is smoother from one line to the next, each time with other random shifts. That changes the given tables of Seebeck coefficients and conductivities by 3% or less, with a coefficient's size taken as at least 86 μV/K and at most 500.", "The undoped values hang on the gap, and the coefficient above all on the assumption that electrons and holes have the same relaxation time. At 900 K they hold only for a perfect crystal, since a real one's defects can outnumber so few carriers. At 300 and 600 K so few carriers cross the gap that they aren't given.", "The highest power factor is sought among the dopings of 10¹⁷ to 10²¹ per cm³ that give the coefficient the carriers' own sign, and leave the Fermi level within 0.5 eV of the gap. At 300 K its coefficient is under 100 μV/K in size, so the carriers' own conduction of heat would leave a poor thermoelectric."]}, "run_times": {"this_property": ["r²SCAN+SOC single point with band energies, 6 runs (12 atoms, 48 k-points): from 17 s (bands at 6 k-points) to 50 s (bands at 60 k-points) on 16 vCPUs (Intel Xeon), summing to 2.9 min.", "Gaussian-process model of a hybrid's correction to the bands, 3 runs: 1 to 2 s each on 4 vCPUs (AMD EPYC), summing to 4 s.", "HSE06+SOC single point with band energies, 3 runs (12 atoms, 12 k-points, light settings): from 1.7 min (bands at 12 k-points) to 3.0 min (bands at 9 k-points) on 16 vCPUs, summing to 6.8 min.", "r²SCAN+SOC single point with band energies, 3 runs (12 atoms, 48 k-points): from 62 s to 76 s (both of those: bands at 61 k-points) on 16 vCPUs (Intel Xeon), summing to 3.3 min.", "BoltzTraP2, band interpolation and Boltzmann transport, 3 runs (12 atoms, 9 bands): from 10 s (184 irreducible k-points) to 11 s (262 irreducible k-points) on 4 vCPUs (Intel Xeon), summing to 31 s.", "BoltzTraP2, band interpolation and search for valleys (12 atoms, 9 bands, 86 irreducible k-points): 3 s on 4 vCPUs (Intel Xeon).", "Together these used 3.5 vCPU-hours."]}}